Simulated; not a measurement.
{"formula": "RbBBr4", "space_group": "Cmcm", "property": "relaxed structure and formation energy", "method": {"name": "r²SCAN+rVV10", "program": "dft"}, "notes": ["The hull is built from a list of measured and predicted phases of these elements, in the same method. Most of those were relaxed by a learned potential and then loosely by DFT, which in a few left the potential's cell as it was.", "A label such as Br1 counts that element's sites, in the structure's order.", "The gap of a halide in r²SCAN+rVV10 is typically 25 to 35% too narrow, by our tests."], "structure": {"cell": {"a": 7.003, "b": 11.83, "c": 9.542}, "sites": [["Rb", "4c", 0, 0.1609, 0.25], ["B", "4c", 0, 0.8061, 0.25], ["Br", "8f", 0, 0.2961, 0.5801], ["Br", "8g", 0.2348, 0.9069, 0.25]], "relaxed_in": "r²SCAN+rVV10", "before_relaxation": {"source": "a calculated one from the Alexandria database", "space_group": "P2_1/m", "cell": {"a": 7.067, "b": 10.07, "c": 7.198, "beta": 116.05}, "sites": [["Rb", "2e", 0.1218, 0.25, 0.2799], ["B", "2e", 0.8074, 0.25, 0.6795], ["Br", "2e", 0.1264, 0.25, 0.7793], ["Br", "2e", 0.6636, 0.25, 0.3644], ["Br", "4f", 0.2802, 0.5873, 0.2098]]}}, "values": {"formation_energy_eV_per_atom": -1.065, "energy_above_hull_meV_per_atom": 14, "cohesive_energy_eV_per_atom": 3.24, "band_gap_eV": 5.12, "gap_is_direct": false, "least_direct_gap_eV": 5.16, "density_g_per_cm3": 3.49, "volume_Å3_per_atom": 32.94, "magnetic_order": "none", "dimensions_of_bonding": 3, "is_polar": false, "nearest_neighbours_Å": {"B–Br": 2.02, "Rb–Br": 3.43}, "neighbours": {"Rb": "10 Br at 3.43 to 3.89 Å", "B": "4 Br (2 at 2.02 and 2 at 2.03 Å)", "Br1": "1 B at 2.02 Å and 3 Rb (1 at 3.53 and 2 at 3.89 Å)", "Br2": "1 B at 2.03 Å and 2 Rb at 3.43 and 3.45 Å"}, "shortest_distances_of_other_pairs_Å": {"Rb–B": 3.9}, "lowest_mixture_of_other_formulas": [{"formula": "BBr3", "space_group": "P6_3/m", "share_of_atoms": 0.667, "formation_energy_eV_per_atom": -0.555, "structure_is_from": "the Materials Project"}, {"formula": "RbBr", "space_group": "Pm-3m", "share_of_atoms": 0.333, "formation_energy_eV_per_atom": -1.985, "structure_is_from": "the Materials Project"}], "energy_above_that_mixture_meV_per_atom": -33}, "notes_on_the_results": {"notes": ["DFT reaches this structure both by itself and after a learned potential has taken the relaxation's first steps. No distortion of lower symmetry was looked for, except any that an order of spins or orbitals brings, so the crystal may be unstable against one.", "The crystal's relaxation began in space group P2_1/m with 12 atoms in the primitive cell, and ended within 0.03 Å of the higher symmetry of space group Cmcm.", "The formation energy is relative to bcc Rb, α-rhombohedral B and solid Br₂.", "The crystal lies 14 meV per atom above another structure of this formula, one built by analogy with a form of RbBCl₄, in space group Pnma. That structure has a formation energy of −1.079 eV per atom and 30.5 Å³ per atom, and is listed with 24 atoms in its primitive cell. On its own mesh of k-points, that structure's gap is 4.5 eV in r²SCAN+rVV10.", "The RbBr in the mixture lies 3 meV per atom below its usual form, which is in space group Fm-3m (COD 9009737).", "No moments survive from a start with parallel spins.", "The band gap is indirect, from the zone-boundary point k = (0, 1, 0) to Γ. The least direct gap lies at Γ. Here k is in the reciprocal axes of the conventional cell."], "on_the_method": {"known_error": "On compounds with a large volume per atom in our tests, it missed measured formation enthalpies by 0.06 eV per atom and volumes by 1.7% on average. Its competing phases and elements may have used any of our builds. Put on one zero, their energies agreed within 0.13 meV per atom in nine of ten, but about one magnetic run in fifty ended in another state."}}, "run_times": {"relaxation_and_ground_state": ["The learned potential PET-MAD, first guess at the structure, which DFT may not use (12 atoms): 17 s on 4 vCPUs (Intel Xeon).", "r²SCAN+rVV10 single point (12 atoms, 24 k-points, spin-polarised): 7 s on 16 vCPUs (Intel Xeon).", "r²SCAN+rVV10 single point (12 atoms, 24 k-points, spin-polarised): 27 s on 4 vCPUs (Intel Xeon Platinum 8124M).", "r²SCAN+rVV10 relaxation, 4 runs (12 atoms): from 11 s (16 k-points, 6 steps) to 48 s (24 k-points, 7 steps) on 4 vCPUs, summing to 87 s.", "r²SCAN+rVV10 relaxation (12 atoms, 96 k-points, 2 steps): 7 s on 16 vCPUs (AMD EPYC).", "r²SCAN+rVV10 single point with band energies, 2 runs (12 atoms, 24 k-points): 15 s (bands at 20 k-points) and 19 s (bands at 70 k-points) on 4 vCPUs (Intel Xeon 6975P-C).", "Together these used 15 vCPU-minutes."]}}